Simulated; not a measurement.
{"formula": "LaS", "space_group": "Fm-3m", "property": "the elastic constants, and the bulk, shear and Young's moduli", "method": {"name": "small strains, starting from the crystal as relaxed in optB88-vdW", "program": "VASP 6.6.1", "run_in": "optB88-vdW", "as_run": ["VASP strained the relaxed crystal, in optB88-vdW."], "in_general": "The cell is strained slightly along each independent direction, its atoms are relaxed, and the elastic constants are read from the stresses, in the ground state's own method and magnetic order. The moduli are Hill's means for a dense polycrystal at 0 K. They say how a perfect crystal gives at first, and nothing of when it yields or breaks. Our DFT code, VASP or ABINIT gives the forces and stresses, and our own scripts fit the constants to them. Outside our DFT code they also relax the atoms, and they correct VASP's stress for its cutoff."}, "notes": ["VASP strained the relaxed crystal, in optB88-vdW."], "caution": "Some of these results are doubtful; see the notes after them.", "structure": {"cell": {"a": 5.88}, "sites": [["La", "4a", 0, 0, 0], ["S", "4b", 0.5, 0.5, 0.5]], "relaxed_in": "optB88-vdW", "starting_structure": "a measured one from the Crystallography Open Database"}, "values": {"bulk_modulus_in_GPa": 84, "shear_modulus_in_GPa": 40, "Young's_modulus_in_GPa": 104}, "notes_on_the_results": {"notes": ["Elastic constants in GPa (atoms relaxed under strains of about 2%): C₁₁ = 203, C₁₂ = 23.9, C₄₄ = 22.1.", "A polycrystal, by Hill's mean: bulk modulus 83.6 GPa, shear modulus 40.4 GPa, Young's modulus 104 GPa, Poisson's ratio 0.29. The crystal is so anisotropic that the mean is only a rough guide, since Reuss's and Voigt's bounds put the shear modulus between 31.7 and 49.1 GPa."]}, "run_times": {"this_calculation": ["The learned potential PET-OMat, finite-difference Hessian to precondition DFT's relaxation, 2 runs (2 atoms): 1 s each on 4 vCPUs (AMD EPYC).", "VASP, optB88-vdW relaxation in a fixed cell for the elastic constants, 2 runs (2 atoms, 20×20×20 k-mesh, 1 step): 93 s to 1.8 min each on 16 vCPUs (AMD EPYC).", "Together these used 54 vCPU-minutes."]}}